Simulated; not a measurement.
{"film": "amorphous In–Zn oxide (In:Zn = 1:2)", "defect": "two H in an oxygen vacancy", "method": "Plane-wave PAW DFT in VASP 6.6.1, with the potentials In_d, Ga_d_GW, Zn, O and H, at 450 eV, in a periodic amorphous cell of about 72 metal atoms, made self-consistent at the one k-point (¼, ¼, ¼). Each run begins with a rough one in PBEsol, which in a charged cell gives a BRMIX warning, as it starts from neutral atoms. Every run is a single point at a structure that r²SCAN relaxed in our DFT code, in a cell that a learned potential had quenched. A defect's structure is a minimum from a search about one site. It needn't be the lowest there, nor its charge the stable one. The cell has one defect for about 100 O, and a uniform background cancels any charge. Its O are matched to the perfect film's by the least movement, which also names any vacant site, and a distance from the defect is from the nearest of that site and its H. r²SCAN and LAK are meta-GGAs, and HSE06 is a screened hybrid. A quadrupole coupling, as NMR sees it, is C_Q = eQV_zz/h, where V_zz is the largest principal value in size of the electric field gradient at the nucleus, with the atoms at rest and no spin. η is that tensor's asymmetry, from 0 to 1, and near 1 the sign of C_Q means little. Q is 2.85783 for ²H, −25.58 for ¹⁷O, 772 for ¹¹⁵In, 107 for ⁷¹Ga and 122 for ⁶⁷Zn, in mb (Pyykkö, Mol. Phys. 116, 1328, 2018), the last good to 8%. The cores are frozen, so their polarisation is left out. The atoms described are any H, any hydroxyl's O, the nearest metal to any H on metal and, where electrons are trapped, the nearby metal or pair of metals whose spheres gain most s electrons in r²SCAN. Beside an H, those must also match the metals that hold the electrons in our DFT code. If that leaves no O or no metal, the most changed one is added, which is that within 4 Å whose 1s level the defect moves most, up or down. In, Ga and Zn count as bonded to O within 2.65, 2.35 and 2.5 Å, and to H within 2.45, 2.2 and 2.25, and H to O within 1.3.", "film's_making": "The film is modelled by 7 cubic, periodic and stoichiometric cells of 156 atoms, with no surface and no hydrogen of their own. A learned potential cooled each from a melt, at 10 K/ps from 1,900 to 700 K, at no pressure. 1 more of this film's cells was dropped for beginning to crystallise. r²SCAN relaxed the cells to zero pressure, though a cube keeps a shear stress of about 1 GPa, and aged them: it put a vacancy (neutral, and +2) or a proton at each O, or a hydride beside each metal atom, relaxed, undid that and relaxed again, and kept any form that was over 0.04 eV lower with no O–O or metal–metal bond. A wider search can still find lower ones. A sputtered or ALD film isn't made so, and its structure may differ.", "known_errors": "Against PySCF's r²SCAN with all electrons in 11 small molecules, the gradients at In, Ga and Zn were on average 10 to 12% too small with the usual potentials, and 2 to 4% with semicore ones, which free the next s and p shells. With either they were about 4% too small at O, and 3% too large at H. In four cells of amorphous InGaZnO₄, semicore potentials raised In's by 10%, Ga's by 9% and Zn's by 4%. No value here is corrected for that. In five defects' cells with the usual potentials, a cutoff of 600 eV or four k-points moved an element's in r²SCAN by under 1% on average. No larger cell was tried, and no second code has repeated a film.", "lab_check": "Against seven measured couplings of Zn, Ga and O in crystalline oxides and hydroxides, r²SCAN's median miss was 20%, which misses our bar of 15%, LAK's 20% and HSE06's 18%. r²SCAN's were 20 to 26% too small at three Ga, 43% at the one Zn, and up to 17% too large at three O. With semicore potentials, which we tried afterwards, its median miss was 18%. We found none at In or H, or in a film.", "series": "Quadrupole couplings: pairs of H in oxygen vacancies in amorphous In–Zn oxide (In:Zn = 1:2)", "cell": {"name": "cell 3, site 97", "atoms_with_no_defect": "In24 Zn48 O84", "side_Å": 12.44, "film's_density_g/cm³": 6.17}, "charge": "+2", "hydrogen_is": "one H on metal and a hydroxyl", "metals_about_the_vacant_site_in_the_perfect_film": "In2Zn2", "atoms_within_4_Å_of_the_defect_or_described_below,_by_their_numbers_in_this_cell,_xyz_in_Å": "the vacant site: 0.29 -0.27 -0.30; H 155: 0.00 0.00 0.00; H 156: 1.76 2.03 2.42; O 77: 1.40 2.56 3.16; In 21: -0.55 1.55 -0.90; Zn 59: -0.45 -1.04 1.54; O 121: 2.84 1.31 0.80; Zn 48: 3.86 1.09 2.38; Zn 24: -0.61 2.39 2.70; Zn 28: -1.52 -1.44 -1.44; O 139: 1.50 -1.68 1.36; In 11: 1.81 3.26 0.13; O 103: -0.19 2.75 0.81; In 7: 1.91 1.61 5.04; O 119: -2.05 0.39 -1.77; Zn 64: 2.38 4.53 3.38; In 12: 2.96 -0.81 0.11; O 118: -1.84 -2.03 0.43; O 152: 3.94 1.67 4.26; O 128: -0.10 -2.80 -1.60; O 115: -1.18 0.49 2.67; Zn 55: 1.13 -3.11 0.12; O 78: 1.27 2.18 -1.84; O 97: 1.99 4.95 1.49; O 148: 3.29 0.05 -1.80; O 73: 2.66 -2.66 -0.99; O 125: 1.47 -0.43 4.85; O 147: 3.76 -0.93 2.93; O 106: -0.30 1.53 5.49; O 130: 2.44 3.42 5.82; Zn 42: 2.34 1.11 -3.14; Zn 37: -3.71 0.26 -0.74; O 108: -0.16 -2.06 3.35; O 142: 0.93 5.32 4.43; O 100: 3.73 3.63 -0.59; In 5: 1.56 -2.99 -2.86; O 123: -1.69 3.49 3.78", "about_this_form": ["The perfect film here is a lower form of the cell, to which the search for this defect led."], "nuclei": [{"nucleus": "²H of atom 155", "is": "an H on metal", "neighbours_(and_how_many_O_each_metal_has)": "In at 1.87 Å (4 O), Zn at 1.91 Å (4 O); nearest O at 2.62 and 2.74 Å", "C_Q_MHz": {"r²SCAN": 0.048, "LAK": 0.05, "HSE06": 0.049}, "η": {"r²SCAN": 0.12, "LAK": 0.11, "HSE06": 0.13}}, {"nucleus": "²H of atom 156", "is": "a hydroxyl's H", "neighbours_(and_how_many_O_each_metal_has)": "nearest O at 0.974 and 2.08 Å; its O has Zn at 2.07 Å (4 O), In at 2.17 Å (5 O), Zn at 2.21 Å (4 O)", "C_Q_MHz": {"r²SCAN": 0.27, "LAK": 0.269, "HSE06": 0.271}, "η": {"r²SCAN": 0.03, "LAK": 0.03, "HSE06": 0.03}}, {"nucleus": "¹⁷O of atom 77", "is": "a hydroxyl's O", "neighbours_(and_how_many_O_each_metal_has)": "Zn at 2.07 Å (4 O), In at 2.17 Å (5 O), Zn at 2.21 Å (4 O); H at 0.974 Å", "from_the_defect_Å": 0.97, "in_the_perfect_film": "Zn at 1.99 Å (4 O), Zn at 2.00 Å (4 O), In at 2.10 Å (5 O)", "moved_from_there_Å": 0.18, "in_the_perfect_film_in_r²SCAN": {"C_Q_MHz": 2.33, "η": 0.64}, "C_Q_MHz": {"r²SCAN": -6.17, "LAK": -6.49, "HSE06": -6.2}, "η": {"r²SCAN": 0.18, "LAK": 0.19, "HSE06": 0.15}}, {"nucleus": "¹¹⁵In of atom 21", "is": "the nearest metal to an H on metal", "neighbours": "O at 2.08, 2.12, 2.14 and 2.18 Å; H at 1.87 Å; nearest metal In at 3.10 Å", "from_the_defect_Å": 1.87, "in_the_perfect_film": "O at 2.07, 2.11, 2.12, 2.13 and 2.24 Å; nearest metal Zn at 3.00 Å", "moved_from_there_Å": 0.07, "in_the_perfect_film_in_r²SCAN": {"C_Q_MHz": 195, "η": 0.68}, "C_Q_MHz": {"r²SCAN": 263, "LAK": 259, "HSE06": 278}, "η": {"r²SCAN": 0.23, "LAK": 0.23, "HSE06": 0.23}}], "other_atoms_within_4_Å": {"columns": "the atom (and its neighbours), its distance from the defect in Å, C_Q in MHz in the perfect film in r²SCAN, the same here in r²SCAN, LAK and HSE06, and η here in r²SCAN", "rows": ["Zn 59 (4 O and 1 H, was 5 O) 1.91 -10.5 8.9 9.1 9.0 0.14", "O 121 (In2Zn2) 2.08 2.67 3.27 3.02 3.44 0.32", "Zn 48 (4 O) 2.30 -29.4 -26.4 -26.7 -27.8 0.39", "Zn 24 (4 O) 2.41 13.2 -20.4 -20.7 -21.1 0.94", "Zn 28 (4 O, was 5 O) 2.44 16.1 32.2 32.8 32.5 0.40", "O 139 (In2Zn2) 2.48 2.01 1.60 1.43 1.81 0.73", "In 11 (6 O) 2.60 234 -201 -199 -213 0.68", "O 103 (In2Zn2) 2.63 2.16 2.17 2.09 2.27 0.80", "In 7 (5 O) 2.65 -172 -284 -283 -304 0.83", "O 119 (In2Zn2) 2.74 -1.69 1.78 1.62 1.88 0.93", "Zn 64 (4 O) 2.74 20.0 -19.0 -19.5 -19.6 0.59", "In 12 (5 O, was 6 O) 2.75 261 -184 -183 -193 0.92", "O 118 (InZn3) 2.78 -0.93 -1.32 -1.33 -1.28 0.40", "O 152 (In2Zn2) 2.87 -2.22 1.85 1.76 1.84 0.69", "O 128 (In2Zn2, was In2Zn3) 2.87 1.79 1.90 1.74 2.06 0.67", "O 115 (In2Zn2) 2.96 -1.13 0.75 0.75 -0.73 0.85", "Zn 55 (4 O) 2.99 41.2 30.5 31.0 31.2 0.76", "O 78 (In3Zn) 3.06 -2.32 -2.15 -2.02 -2.21 0.60", "O 97 (InZn3) 3.07 -2.61 -2.71 -2.60 -2.84 0.70", "O 148 (InZn3) 3.37 2.66 3.36 3.07 3.55 0.10", "O 73 (In2Zn2, was In2Zn3) 3.44 1.89 1.47 1.42 1.53 0.25", "O 125 (In4) 3.48 2.13 1.98 1.87 2.06 0.81", "O 147 (In2Zn2) 3.61 2.30 -2.28 -2.13 -2.51 0.72", "O 106 (In2Zn2) 3.73 2.39 2.52 2.42 2.64 0.54", "O 130 (InZn2) 3.73 -2.96 -3.00 -2.80 -3.20 0.57", "Zn 42 (4 O) 3.77 -14.9 -16.5 -16.7 -17.2 0.76", "Zn 37 (4 O) 3.79 -18.2 -16.1 -16.3 -16.8 0.93", "O 108 (In2Zn2) 3.94 -1.74 1.66 1.54 1.82 0.80", "O 142 (In2Zn2) 3.94 -1.85 -2.33 -2.26 -2.41 0.72", "O 100 (InZn3) 3.94 2.91 3.04 2.77 3.21 0.35", "In 5 (5 O) 3.95 263 -239 -237 -254 0.77", "O 123 (InZn3) 3.99 -2.17 -2.10 -2.02 -2.17 0.68"]}, "run_times": ["r²SCAN ground state, with core levels and field gradients, in VASP, 2 runs (156 to 157 atoms): 563 to 977 s each on 16 vCPUs (AMD EPYC, Intel Xeon).", "LAK ground state, with core levels and field gradients, in VASP (157 atoms): 699 s on 16 vCPUs (AMD EPYC).", "HSE06 ground state, with core levels and field gradients, in VASP (157 atoms): 3,514 s on 16 vCPUs (AMD EPYC)."]}